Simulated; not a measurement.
{"stack_from_the_bottom_up": "NiAl(110) | 4 atomic planes of W(110) | NiAl(110)", "subject": "The electrical resistance and the adhesion of a thin crystalline layer between two conductors, as at the floor of a via in a chip's wiring.", "series": ["Conductors on both sides of 4 atomic planes of W(110) (what changes is the conductor, and with it the match of the lattices)", "Liners between two crystals of NiAl(110) (what changes is the liner, which is one sheet, a film of about 1 nm, or a few such films)"], "method": {"structure": "Plane-wave PAW r²SCAN in our DFT code, at 0 K, with a smooth cutoff centred on 480 eV and no spin–orbit coupling. The slab has 104 atoms and 45 Å², with vacuum beyond it and a dipole correction. Its crystals share one plane lattice, at which each bulk was relaxed along the normal. Each lead's outer planes keep that bulk's spacing, and the upper ones move as one block. The rest was relaxed with 18 k-points in the plane and 0.2 eV of Gaussian smearing, without spin.", "search": "The learned potentials PET-MAD-XS and PET-MAD proposed forms, in 360 relaxations and short anneals. Those varied each crystal's translation and twin, and the number of each lead's atoms at its face (by whole formula units), which come from or go to its bulk. 2 of 2 independent searches ended within 0.01 J/m² of PET-MAD's lowest. r²SCAN relaxed 2 forms, and the lowest that kept both leads' crystals whole is given, whose start PET-MAD had put 0.07 J/m² over its own. The faces, their terminations and orientation, and the repeat were chosen, and not searched. The interfaces were kept sharp, so mixing and reaction weren't tried.", "resistance": "Landauer transmission at zero bias between two semi-infinite perfect crystals, from plane-wave PAW DFT in our DFT code, in r²SCAN, PBEsol and LAK (the meta-GGA of Lebeda, Aschebrock and Kümmel), all on one structure. The junction's potential comes from a slab of 184 atoms, with about 15 Å or more of each crystal, k-points that span 38 Å or more, a Gaussian smearing of 0.1 eV and no search for lower electronic states. Each crystal's potential comes from a bulk run of its own. The plane waves fade out smoothly around 480 eV in r²SCAN, 360 eV in PBEsol and 570 eV in LAK. The conductance per area, G, is averaged over the electrons' energies at 300 K, with the atoms at rest, and is summed over 98 inequivalent k-points in r²SCAN, on a fixed mesh of 16×12. With G₁ and G₂ the perfect crystals' ballistic conductances, the specific resistance is 1/G − (1/G₁ + 1/G₂)/2, a formula that takes the arriving electrons' directions to be randomised. 1 fΩ m² is 10⁻¹⁵ Ω m².", "adhesion": "The work of adhesion parts two materials. A bare lead is left with a perfect, pure face, for which any atoms come from or go to its bulk, and a film stays on its other side. The stack has the same layers from both ends, so only its upper side was parted. Each half keeps the stack's plane lattice, and was shaken and relaxed by r²SCAN, with no search for reconstructions. The energies are single points with 40 k-points and 0.15 eV of smearing, extrapolated to none, each with a search for lower electronic states, which tries other magnetic orders in r²SCAN only. PBEsol and RPBE use r²SCAN's structures, scaled evenly to their own mean volume of the two leads."}, "checks_and_errors": {"resistance": "This method missed its lab check. On sharp joins of 27 pairs of elemental metals, the main method differed from the resistances measured in cold, mostly sputtered multilayers by a factor of 1.8 on average, with 16 too high, and several off by over threefold. A magnet counted by a quarter of the sum of its two spins' resistances. Without the 4 pairs that mix most in those samples the mean factor was 1.6. Where two pairs' measurements differ by over 75%, it ordered them rightly 83% of the time. Through a layer of h-BN it was many orders of magnitude under the one measurement, whose transferred sheet may not have been in clean contact. We found no usable measurement for a conducting liner, a residue or a compound's join. As a second code, SIESTA with TBtrans repeated 88 of our smaller junctions in PBEsol, on the same structures and by the same formula. Of those, 53 had a liner or residue, and 81 were drawn at random. It gave no result on 2 more. It hadn't finished 2 more. Our DFT code's whole resistance differed from SIESTA's by a median 1.9%, and by at most 17%.", "adhesion": "Works of adhesion missed our lab check, on 12 similar pairs, nearly all with Cu. Clean cells at 0 K differed from the measurements, most of which were made hot, by 99% of their size on average (10 too high).", "our_tests_of_these_stacks": "In 12 stacks, longer leads with refined k-points moved the resistance by under 4%, but by 9% through graphene. In eight, denser k-points moved the work by under 1%. Relaxing 4 Å more of each lead moved the work by up to 3%, and the resistance by up to 4% in six joins and by 5, 9 and 21% through three crystalline films. In 11 such stacks drawn at random, a search of twice the effort from another seed found a form over 0.01 J/m² lower once, by 0.08 J/m². The match matters more: Mo(001) | TiN(001) | Mo(001) had about three times the resistance and twice the adhesion with Mo[100] along TiN[110], atom for atom, as with their cube axes aligned, at 8:9 cells. ", "limits": "The film has no vacancies or grain boundaries, and its atoms are at rest, so it lacks a real film's own resistivity, and its resistance needn't rise with its thickness. A real liner is often amorphous, off its formula or oxidised. A small repeat has no widely spaced misfit dislocations, and fixes the crystals' orientation and strain."}, "layers_in_r²SCAN": {"lower NiAl": {"crystal": "CsCl type", "surface_cells": 4, "principal_strains_in_the_plane_percent": [-1.4, -1.4], "strain_along_the_normal_percent": 0.9}, "W": {"crystal": "bcc", "surface_cells": 6, "principal_strains_in_the_plane_percent": [2.9, 2.9], "height_from_its_lowest_atom_to_its_highest_A": 6.55, "mean_and_largest_distance_of_an_atom_from_its_crystal's_site_A": [0.03, 0.08], "least_angle_between_its_closest_rows_and_those_of_the_crystal_below_deg": 16}, "upper NiAl": {"crystal": "CsCl type", "surface_cells": 4, "principal_strains_in_the_plane_percent": [-1.4, -1.4], "strain_along_the_normal_percent": 0.9, "least_angle_between_its_closest_rows_and_those_of_the_crystal_below_deg": 16}, "atoms_added_to_the_lower_and_the_upper_lead's_perfect_face": [0, 0]}, "resistance": {"by_method": {"r²SCAN": {"specific_resistance_fOhm_m2": 2.55, "conductance_per_fOhm_m2": 0.2846, "perfect_crystal's_ballistic_conductance_per_fOhm_m2": 1.04, "percent_of_channels_reflected": 72.7, "change_in_the_resistance_on_every_other_k_point_percent": 2.5}, "PBEsol": {"specific_resistance_fOhm_m2": 2.44, "conductance_per_fOhm_m2": 0.2947, "perfect_crystal's_ballistic_conductance_per_fOhm_m2": 1.04, "percent_of_channels_reflected": 71.8, "change_in_the_resistance_on_every_other_k_point_percent": 1.4}, "LAK": {"specific_resistance_fOhm_m2": 2.65, "conductance_per_fOhm_m2": 0.2769, "perfect_crystal's_ballistic_conductance_per_fOhm_m2": 1.04, "percent_of_channels_reflected": 73.5, "change_in_the_resistance_on_every_other_k_point_percent": 1.1}}, "range_across_methods_as_percent_of_their_mean": 8.6, "what_it_adds_to_a_via_of_10_by_10_nm_in_r²SCAN_ohm": 25.5}, "adhesion": {"W | upper NiAl": {"work_of_adhesion_J_m2": {"r²SCAN": 4.06, "PBEsol": 4.2, "RPBE": 3.45}, "work_functions_of_the_parted_faces_in_r²SCAN_eV": {"lower half": 4.69, "upper half": 4.83}}}, "with_copper_for_comparison": {"Cu(111) | 4 atomic planes of W(110) | Cu(111)": {"specific_resistance_fOhm_m2": {"r²SCAN": 2.45, "PBEsol": 2.19, "LAK": 2.83}, "work_of_adhesion_J_m2": {"r²SCAN": 3.83, "PBEsol": 4.04, "RPBE": 3.09}}}, "bonds_and_charges_in_r²SCAN": {"lower NiAl | W": {"spacing_of_the_two_first_layers_A": 2.27, "their_ranges_of_heights_A": [0.05, 0.02], "pairs_of_the_two_materials": {"Al-W": {"shortest_A": 2.69, "within_3.19_A": {"per_nm2": 17.7, "mean_A": 2.69}}, "Ni-W": {"shortest_A": 2.58, "within_3.3_A": {"per_nm2": 26.6, "mean_A": 2.83}}}, "atoms_at_the_interface": {"lower NiAl": {"Al": {"atoms": 4, "mean_bader_charge_e": 1.88}, "Ni": {"atoms": 4, "mean_bader_charge_e": -1.58}}, "W": {"W": {"atoms": 6, "mean_bader_charge_e": -0.16}}}}, "W | upper NiAl": {"spacing_of_the_two_first_layers_A": 2.27, "their_ranges_of_heights_A": [0.02, 0.05], "pairs_of_the_two_materials": {"W-Al": {"shortest_A": 2.69, "within_3.19_A": {"per_nm2": 17.7, "mean_A": 2.69}}, "W-Ni": {"shortest_A": 2.58, "within_3.3_A": {"per_nm2": 26.6, "mean_A": 2.83}}}, "atoms_at_the_interface": {"W": {"W": {"atoms": 6, "mean_bader_charge_e": -0.16}}, "upper NiAl": {"Ni": {"atoms": 4, "mean_bader_charge_e": -1.58}, "Al": {"atoms": 4, "mean_bader_charge_e": 1.88}}}}, "the leads' deeper relaxed planes": {"lower NiAl": {"Al": {"atoms": 8, "mean_bader_charge_e": 1.98}, "Ni": {"atoms": 8, "mean_bader_charge_e": -2.01}}, "upper NiAl": {"Ni": {"atoms": 8, "mean_bader_charge_e": -2.01}, "Al": {"atoms": 8, "mean_bader_charge_e": 1.98}}}, "net_bader_charge_e_per_nm2": {"lower NiAl": 2.1, "W": -4.2, "upper NiAl": 2.1}}, "structure": {"about": "The relaxed slab. Its first 16 atoms and its next 16 are perfect crystal, which the lower and the upper lead continue.", "cell_A": [[5.648, 0.0, 0.0], [0.0, 7.9874, 0.0], [0.0, 0.0, 41.0]], "atoms_A": [["Al", 1.412, 1.997, 8.543], ["Al", 1.412, 5.991, 8.543], ["Al", 4.236, 1.997, 8.543], ["Al", 4.236, 5.991, 8.543], ["Ni", 0.0, 0.0, 8.543], ["Ni", 0.0, 3.994, 8.543], ["Ni", 2.824, 0.0, 8.543], ["Ni", 2.824, 3.994, 8.543], ["Al", 1.412, 0.0, 6.5], ["Al", 1.412, 3.994, 6.5], ["Al", 4.236, 0.0, 6.5], ["Al", 4.236, 3.994, 6.5], ["Ni", 0.0, 5.991, 6.5], ["Ni", 0.0, 1.997, 6.5], ["Ni", 2.824, 5.991, 6.5], ["Ni", 2.824, 1.997, 6.5], ["Ni", 4.706, 5.339, 31.874], ["Ni", 4.706, 1.345, 31.874], ["Ni", 1.882, 5.339, 31.874], ["Ni", 1.882, 1.345, 31.874], ["Al", 0.47, 7.335, 31.874], ["Al", 0.47, 3.342, 31.874], ["Al", 3.294, 7.335, 31.874], ["Al", 3.294, 3.342, 31.874], ["Ni", 4.706, 7.335, 33.917], ["Ni", 4.706, 3.342, 33.917], ["Ni", 1.882, 7.335, 33.917], ["Ni", 1.882, 3.342, 33.917], ["Al", 0.47, 1.345, 33.917], ["Al", 0.47, 5.339, 33.917], ["Al", 3.294, 1.345, 33.917], ["Al", 3.294, 5.339, 33.917], ["Al", 1.413, 0.001, 14.658], ["Al", 1.413, 3.994, 14.642], ["Al", 4.237, 0.001, 14.658], ["Al", 4.237, 3.994, 14.642], ["Ni", 5.594, 5.954, 14.692], ["Ni", 0.055, 2.033, 14.696], ["Ni", 2.77, 5.954, 14.692], ["Ni", 2.879, 2.033, 14.696], ["Al", 1.396, 5.995, 12.628], ["Al", 1.429, 1.994, 12.63], ["Al", 4.22, 5.995, 12.628], ["Al", 4.253, 1.994, 12.63], ["Ni", 0.001, 3.995, 12.619], ["Ni", 0.001, 0.001, 12.631], ["Ni", 2.825, 3.995, 12.619], ["Ni", 2.825, 0.001, 12.631], ["Al", 1.412, 3.993, 10.58], ["Al", 1.412, 0.0, 10.587], ["Al", 4.236, 3.993, 10.58], ["Al", 4.236, 0.0, 10.587], ["Ni", 0.003, 2.004, 10.576], ["Ni", -0.002, 5.983, 10.575], ["Ni", 2.827, 2.004, 10.576], ["Ni", 2.822, 5.983, 10.575], ["W", 1.823, 1.362, 16.95], ["W", 4.647, 1.362, 16.95], ["W", 1.011, 6.623, 16.944], ["W", 3.835, 6.623, 16.944], ["W", 0.002, 3.993, 16.931], ["W", 2.826, 3.993, 16.931], ["W", 0.943, 2.663, 19.116], ["W", 3.767, 2.663, 19.116], ["W", -0.001, 0.002, 19.117], ["W", 2.823, 0.002, 19.117], ["W", 4.711, 5.331, 19.11], ["W", 1.887, 5.331, 19.11], ["W", 0.0, 3.994, 21.306], ["W", 2.824, 3.994, 21.306], ["W", 4.713, 1.336, 21.3], ["W", 1.889, 1.336, 21.3], ["W", 3.769, 6.662, 21.301], ["W", 0.945, 6.662, 21.301], ["W", 4.708, 5.333, 23.486], ["W", 1.884, 5.333, 23.486], ["W", 3.702, 2.703, 23.472], ["W", 0.878, 2.703, 23.472], ["W", 2.89, 7.964, 23.468], ["W", 0.066, 7.964, 23.468], ["Ni", 4.652, 7.299, 25.721], ["Ni", 4.76, 3.378, 25.725], ["Ni", 1.828, 7.299, 25.721], ["Ni", 1.936, 3.378, 25.725], ["Al", 0.467, 1.344, 25.759], ["Al", 0.47, 5.339, 25.774], ["Al", 3.291, 1.344, 25.759], ["Al", 3.294, 5.339, 25.774], ["Ni", 4.705, 1.345, 27.785], ["Ni", 4.706, 5.338, 27.797], ["Ni", 1.881, 1.345, 27.785], ["Ni", 1.882, 5.338, 27.797], ["Al", 0.486, 3.338, 27.788], ["Al", 0.454, 7.339, 27.787], ["Al", 3.31, 3.338, 27.788], ["Al", 3.278, 7.339, 27.787], ["Ni", 4.708, 3.35, 29.842], ["Ni", 4.703, 7.329, 29.841], ["Ni", 1.884, 3.35, 29.842], ["Ni", 1.88, 7.329, 29.841], ["Al", 0.47, 5.34, 29.837], ["Al", 0.47, 1.346, 29.83], ["Al", 3.294, 5.34, 29.837], ["Al", 3.294, 1.346, 29.83]]}, "run_times": ["r²SCAN relaxation of a bulk crystal, in our DFT code (2 atoms): 6 s on 8 vCPUs (AMD EPYC).", "r²SCAN relaxation of a bulk crystal, in our DFT code (1 atoms): 6 s on 16 vCPUs (AMD EPYC).", "r²SCAN relaxation of the bulk crystals on their common plane lattice, in our DFT code (2 atoms): 50 s on 16 vCPUs (Intel Xeon 6975P-C).", "search for the stack's forms with the learned potentials PET-MAD-XS and PET-MAD, 2 runs (104 atoms): 429 to 438 s each on 16 vCPUs (AMD EPYC).", "r²SCAN relaxation of the stack, in our DFT code, 2 runs (104 atoms): 286 to 991 s each on 16 vCPUs (AMD EPYC).", "r²SCAN single point, in our DFT code, 3 runs (40 to 104 atoms): 890 to 4,520 s each on 16 vCPUs (AMD EPYC, Intel Xeon).", "r²SCAN relaxation of one of the parted halves, in our DFT code, 2 runs (40 to 64 atoms): 36 to 116 s each on 16 vCPUs (AMD EPYC, Intel Xeon).", "PBEsol relaxation of a bulk crystal, in our DFT code (2 atoms): 8 s on 8 vCPUs (AMD EPYC).", "PBEsol single point, in our DFT code, 3 runs (40 to 104 atoms): 176 to 834 s each on 16 vCPUs (AMD EPYC, Intel Xeon).", "RPBE relaxation of a bulk crystal, in our DFT code (2 atoms): 11 s on 8 vCPUs (AMD EPYC).", "RPBE single point, in our DFT code, 3 runs (40 to 104 atoms): 158 to 846 s each on 16 vCPUs (AMD EPYC, Intel Xeon).", "r²SCAN transmission in our DFT code (184 atoms): 1,090 s on 32 vCPUs (Intel Xeon).", "PBEsol transmission in our DFT code (184 atoms): 479 s on 32 vCPUs (AMD EPYC).", "LAK transmission in our DFT code (184 atoms): 2,291 s on 32 vCPUs (AMD EPYC 9755)."]}